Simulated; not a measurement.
{"formula": "Zn5Ga8Al", "space_group": "I-4", "property": "electric field gradients and quadrupole couplings", "method": {"name": "r²SCAN", "program": "dft", "known_error": "In our tests on 74 crystals, 83 quadrupole couplings of various elements lay typically 10% from the measured ones, and within 25% four times in five, though small ones can be far off."}, "notes": ["The gradients are for atoms at rest. Vzz is the tensor's principal value of largest size. A coupling is the size of eQVzz/h, for the isotope's tabulated quadrupole moment Q (Stone, IAEA, INDC(NDS)-0833, 2021). A site's number counts its element's sites in the structure's order."], "caution": "The crystal's structure or ground state is in some doubt; see the notes after the results.", "structure": {"cell": {"a": 8.369, "c": 6.905}, "sites": [["Zn", "2a", 0, 0, 0], ["Zn", "8g", 0.1532, 0.1043, 0.6072], ["Ga", "8g", 0.0526, 0.3326, 0.906], ["Ga", "8g", 0.1653, 0.1836, 0.2396], ["Al", "2c", 0, 0.5, 0.25]], "relaxed_in": "r²SCAN", "starting_structure": "a calculated one from the Alexandria database"}, "values": {"sites": {"Zn1": {"Vzz_1e21_V_per_m2": 0.48, "asymmetry": 0.0, "isotope": "67Zn", "quadrupole_coupling_size_MHz": 1.42, "highest_NQR_line_MHz": 0.427}, "Zn2": {"Vzz_1e21_V_per_m2": 4.49, "asymmetry": 0.38, "isotope": "67Zn", "quadrupole_coupling_size_MHz": 13.2, "highest_NQR_line_MHz": 3.87}, "Ga1": {"Vzz_1e21_V_per_m2": 3.03, "asymmetry": 0.68, "isotope": "69Ga", "quadrupole_coupling_size_MHz": 12.5, "highest_NQR_line_MHz": 6.73}, "Ga2": {"Vzz_1e21_V_per_m2": -4.39, "asymmetry": 0.43, "isotope": "69Ga", "quadrupole_coupling_size_MHz": 18.2, "highest_NQR_line_MHz": 9.37}, "Al": {"Vzz_1e21_V_per_m2": -1.64, "asymmetry": 0.0, "Vzz_axis": "along c", "isotope": "27Al", "quadrupole_coupling_size_MHz": 5.8, "highest_NQR_line_MHz": 1.74}}}, "ground_state": {"method": "r²SCAN", "program": "dft", "energy_above_hull_meV_per_atom": 89, "magnetic_order": "none"}, "notes_on_the_results": {"notes": ["By Löwdin's projections, Al's p orbital along the axis of Vzz holds 0.67 electrons, and the two across it 0.61 each on average. These counts move charge from anions to cations, so they compare only between sites with like neighbours, and to about 0.03 electron. In our tests an imbalance of under 0.2 electron followed the gradient poorly.", "At Zn1, Zn2, Ga1 and Ga2, a coarser mesh of k-points may change the gradient by up to a quarter, or by 0.04 × 10²¹ V/m² where it is small.", "The remaining notes are on the crystal's structure and ground state.", "The crystal's relaxation moved far from the starting structure."]}, "run_times": {"this_property": ["r²SCAN single point with electric field gradients, 2 runs (14 atoms): 11 s (360 k-points) and 31 s (768 k-points) on 16 vCPUs.", "r²SCAN single point (14 atoms, 360 k-points): 37 s on 16 vCPUs (Intel Xeon).", "Together these used 21 vCPU-minutes."]}}